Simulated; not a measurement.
{"formula": "SrYAuSe3", "space_group": "Cmcm", "property": "spin–orbit splittings at the band edges", "method": {"name": "r²SCAN with spin–orbit coupling", "program": "dft", "known_error": "In our tests on 11 semiconductors with no atom heavier than tellurium, r²SCAN's split-off energies were typically 5% under the measured ones (in Carrier and Wei, arXiv:cond-mat/0403409), while its gaps are usually too narrow, and its spin splittings have had only one test against measurement (Sakano et al., arXiv:1205.3005)."}, "notes": ["The bands, and so the gap, were made self-consistent with spin–orbit coupling, with no atom moved.", "The crystal has an inversion, which with time reversal keeps every level twofold, so no band's spins are split.", "The remaining notes are on the crystal's structure and ground state.", "The gap in r²SCAN+rVV10 is typically 20 to 30% too narrow, by our tests."], "caution": "Some of these results are doubtful; see the notes after them.", "structure": {"cell": {"a": 4.124, "b": 13.713, "c": 10.616}, "sites": [["Sr", "4c", 0, 0.2426, 0.25], ["Y", "4a", 0, 0, 0], ["Au", "4c", 0, 0.5334, 0.25], ["Se", "4c", 0, 0.9109, 0.25], ["Se", "8f", 0, 0.3566, 0.5533]], "relaxed_in": "r²SCAN+rVV10", "starting_structure": "a calculated one from the Alexandria database"}, "values": {"r²SCAN_gap_without_the_coupling_eV": 1.58, "r²SCAN_gap_with_the_coupling_eV": 1.51, "valence_top_at": "Γ", "conduction_bottom_at": "Γ", "valence_spin_splitting_meV": 0, "valence_spin_splitting_coefficient_α_eV_Å": 0, "conduction_spin_splitting_meV": 0, "conduction_spin_splitting_coefficient_α_eV_Å": 0}, "ground_state": {"method": "r²SCAN+rVV10", "program": "dft", "energy_above_hull_meV_per_atom": 50, "magnetic_order": "none"}, "notes_on_the_results": {"notes": ["Without the coupling, the valence edge at Γ has three levels within 375 meV. With it, the second pair of levels there lies 126 meV lower than the first, and the third 447 meV lower. The closest fit to one threefold level has a split-off energy of 205 meV. That doesn't count as a value, since levels so far apart may be unrelated, and fit by chance.", "Without the coupling, the conduction edge isn't a threefold level that lies clear of the other bands, so it gets no split-off energy."]}, "run_times": {"this_property": ["r²SCAN single point, 2 runs (12 atoms): 12 s (48 k-points) and 19 s (144 k-points) on 4 vCPUs (AMD EPYC).", "r²SCAN single point with band energies, 2 runs (12 atoms, 48 k-points): 11 s (bands at 4 k-points) and 28 s (bands at 52 k-points) on 4 vCPUs (AMD EPYC).", "r²SCAN+SOC single point with band energies (12 atoms, 48 k-points, with a search for the band edges over many further k-points): 18 s on 16 vCPUs (AMD EPYC).", "Together these used 9.5 vCPU-minutes."]}}